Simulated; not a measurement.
{"formula": "CsRbSnSe2S", "space_group": "C2/m", "property": "effective masses", "method": {"name": "r²SCAN+rVV10 without spin–orbit coupling or phonons, as the bare bands' conductivity masses, averaged over each edge's carriers at 300 K", "program": "The DFT code and BoltzTraP2 26.3.1", "known_error": "In our tests against HSE06 with spin–orbit coupling, r²SCAN's mean masses were 8% off for the electrons of 12 semiconductors and 13% off for the holes of nine, which were mostly too light."}, "notes": ["A carrier's mass is the harmonic mean over directions.", "The distance to the next band is the least at one k-point, among the states within 0.1 eV of the edge.", "Spin–orbit coupling on its heavy atoms can change the masses markedly.", "Coordinates of k are in the reciprocal axes of the conventional cell.", "The remaining notes are on the crystal's structure and ground state.", "The gap in r²SCAN+rVV10 is typically 20 to 30% too narrow, by our tests."], "structure": {"cell": {"a": 14.532, "b": 7.228, "c": 10.459, "beta": 127.46}, "sites": [["Cs", "4i", 0.2021, 0, 0.8255], ["Rb", "4i", 0.4176, 0, 0.645], ["Sn", "4i", 0.1237, 0, 0.1922], ["Se", "4i", 0.1157, 0, 0.4208], ["Se", "4i", 0.3144, 0, 0.2473], ["S", "4g", 0, 0.2517, 0]], "relaxed_in": "r²SCAN+rVV10", "starting_structure": "a calculated one from the Open Quantum Materials Database"}, "values": {"electron_mass_mₑ": 0.51, "electron_masses_by_direction_mₑ": {"at 11° from [10−1]": 0.41, "along b": 0.5, "at 12° from [101]": 0.7}, "electron_density_of_states_mass_mₑ": 0.47, "effective_density_of_conduction_states_at_300_K_per_cm3": 8.1e+18, "conduction_bottom_at": "Γ", "distance_to_the_next_conduction_band_eV": 0.25, "hole_mass_mₑ": 2.0, "hole_masses_by_direction_mₑ": {"along b": 0.87, "at 9° from the normal to the ab plane": 3.6, "at 9° from a": 14}, "hole_density_of_states_mass_mₑ": 3.6, "effective_density_of_valence_states_at_300_K_per_cm3": 1.7e+20, "valence_top_at": "zone-boundary point k = (0, 0, 0.5)", "distance_to_the_next_valence_band_eV": 0.01}, "ground_state": {"method": "r²SCAN+rVV10", "program": "dft", "energy_above_hull_meV_per_atom": 0, "magnetic_order": "none"}, "run_times": {"this_property": ["r²SCAN+rVV10 single point with band energies, 5 runs (12 atoms, 24 k-points): from 6 s (bands at 44 k-points) to 21 s (bands at 320 k-points) on 16 vCPUs (AMD EPYC), summing to 72 s.", "BoltzTraP2, band interpolation and Boltzmann transport (12 atoms, 8 bands, 484 irreducible k-points): 7 s on 4 vCPUs (AMD EPYC).", "Together these used 20 vCPU-minutes."]}}